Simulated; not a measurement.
{"formula": "SbAs3Se6", "space_group": "P2_1/m", "property": "orbital make-up of the electronic states", "method": {"name": "r²SCAN+rVV10, with Löwdin's projections of the states", "program": "our DFT code", "known_error": "In our tests on 61 crystals, our DFT code and VASP agreed within 0.05 eV on a centre and 1 point on a share nine times in ten, but another choice of orbitals often changes a share by 10 to 60% of itself, and typically moves a centre by 0.1 eV, or by 0.3 for an early metal's d and 0.7 for a metal's p."}, "notes": ["Our DFT code projects the states on free atoms' orbitals, made orthogonal by Löwdin's method, and our own script averages over energy, so counts and shares are approximate.", "A shell's centre is the mean energy of the middle 80% of its filled states, over all its element's atoms, and its marks are the means around their 10% and 90% points. Its count includes its share of the bonds, so a formally empty shell has one too.", "Energies are from the valence-band top, and states are counted down to −17 eV. A shell may have gaps between its marks, so its centre is a mean and needn't be a level. Weight in a distant band can pull a mark far out, and the centre too.", "The shares of the highest filled and the lowest empty state are means over any states that are degenerate with them. Those within 0.3 eV can differ, since a flatter band nearby can outweigh that state.", "The rest of the states lies in shells that aren't named, such as most elements' outer s, or in no orbital, as between the atoms.", "These states are calculated without spin–orbit coupling, which would split Sb 5p and Se 4p.", "The remaining notes are on the crystal's structure and ground state.", "Without spin–orbit coupling, a narrow gap in r²SCAN+rVV10 of a compound of Sb, Te, Hg or Tl can be too wide as well as too narrow."], "structure": {"cell": {"a": 11.642, "b": 3.809, "c": 12.126, "beta": 107.32}, "sites": [["Sb", "2e", 0.1679, 0.25, 0.4781], ["As", "2e", 0.3645, 0.25, 0.947], ["As", "2e", 0.5882, 0.25, 0.6299], ["As", "2e", 0.9143, 0.25, 0.1488], ["Se", "2e", 0.14, 0.25, 0.9928], ["Se", "2e", 0.2532, 0.25, 0.2959], ["Se", "2e", 0.5602, 0.25, 0.8944], ["Se", "2e", 0.6041, 0.25, 0.437], ["Se", "2e", 0.7385, 0.25, 0.2149], ["Se", "2e", 0.984, 0.25, 0.6312]], "relaxed_in": "r²SCAN+rVV10", "starting_structure": "a calculated one from the Alexandria database"}, "values": {"filled_shells": {"Sb 5s": {"electrons_per_atom": 1.9, "centre_eV": -8.62, "lower_mark_eV": -13.1, "upper_mark_eV": -1.9}, "Sb 5p": {"electrons_per_atom": 2.5, "centre_eV": null, "lower_mark_eV": null, "upper_mark_eV": -1.8}, "As 4s": {"electrons_per_atom": 1.9, "centre_eV": -10.35, "lower_mark_eV": -14.8, "upper_mark_eV": -2.2}, "As 4p": {"electrons_per_atom": 2.7, "centre_eV": null, "lower_mark_eV": null, "upper_mark_eV": -2.0}, "Se 4p": {"electrons_per_atom": 4.3, "centre_eV": -2.84, "lower_mark_eV": -6.5, "upper_mark_eV": -0.8}}, "shares_within_0.3_eV_of_the_valence_band_top_percent": {"Se 4p": 78, "As 4s": 14, "As 4p": 3, "Sb 5s": 1, "Sb 5p": 1, "the rest": 2}, "shares_within_0.3_eV_of_the_conduction_band_bottom_percent": {"As 4p": 45, "Se 4p": 24, "Sb 5p": 13, "As 4s": 3, "the rest": 15}, "shares_of_the_highest_filled_state_percent": {"Se 4p": 80, "As 4s": 16, "As 4p": 2, "the rest": 2}, "shares_of_the_lowest_empty_state_percent": {"As 4p": 45, "Se 4p": 21, "Sb 5p": 14, "As 4s": 3, "the rest": 16}}, "ground_state": {"method": "r²SCAN+rVV10", "program": "our DFT code", "energy_above_hull_meV_per_atom": 27, "magnetic_order": "none"}, "notes_on_the_results": {"notes": ["Part of Sb 5p lies far down, among the s bands, which pull its lower mark down to −11.3 eV, and can pull its centre too, which comes out at −4.23 eV, so neither is given as a value.", "Part of As 4p lies far down, among the s bands, which pull its lower mark down to −11.1 eV, and can pull its centre too, which comes out at −4.42 eV, so neither is given as a value."]}, "run_times": {"this_property": ["Our DFT code, r²SCAN+rVV10 single point with density of states (20 atoms, 72 k-points, 375-point k-mesh for the density of states): 67 s on 16 vCPUs (AMD EPYC)."]}}